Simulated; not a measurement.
{"formula": "Y2AuZn3Ga4", "space_group": "P-4m2", "property": "optical response and colour of a metal", "method": {"name": "r²SCAN", "program": "dft", "known_error": "In our tests on 21 metals, its reflectance near 633 nm missed the measured one by 4 percentage points in the median, but by 19 to 28 in copper, TiN and AuAl₂, and in an earlier test by 38 in VN."}, "notes": ["The spectrum is that of independent particles, without local fields or spin–orbit coupling. The free electrons' damping isn't calculated, but taken as 0.1 eV. The transitions between bands are smeared by 0.1 eV, and their lifetimes, which would smooth peaks and dips, are left out.", "A reflectance is a flat surface's at normal incidence, and the colour is that of its mirror reflection in daylight. They and ε are means over polarisations. The film is free-standing and has that mean ε, and the sunlight is AM1.5G. The sphere is far smaller than the wavelength, and a value for a range is a mean over photon energy.", "The lowest plasmon is taken as the first energy at which ε₁ rises through zero with an ε₂ under 2, or under 5 if that zero is sharp. The strongest peak of energy loss can lie far higher. Over 8 eV ε₁ often grazes zero, so the plasmon can be many eV wide, and another zero could have counted. Its energy hasn't been tested against measurement."], "structure": {"cell": {"a": 4.131, "c": 10.715}, "sites": [["Y", "2g", 0, 0.5, 0.2508], ["Au", "1a", 0, 0, 0], ["Zn", "1b", 0.5, 0.5, 0], ["Zn", "2g", 0, 0.5, 0.637], ["Ga", "1c", 0.5, 0.5, 0.5], ["Ga", "1d", 0, 0, 0.5], ["Ga", "2g", 0, 0.5, 0.8591]], "relaxed_in": "r²SCAN", "starting_structure": "a calculated one from the Alexandria database"}, "values": {"unscreened_plasma_energy_of_free_electrons_eV": 4.98, "least_unscreened_plasma_energy_over_polarisations_eV": 4.65, "polarisation_of_plasmon_and_onset": "none, as they are those of the mean ε", "lowest_plasmon_eV": 13.72, "interband_onset_eV": null, "reflectance_percent": {"450 nm": 56, "550 nm": 56, "633 nm": 58, "650 nm": 59}, "permittivity_at_633_nm": {"ε1": -3.1, "ε2": 23}, "interband_ε2": {"0.5 eV": 46, "0.75 eV": 43, "1 eV": 34, "1.25 eV": 24, "1.5 eV": 29, "2 eV": 22, "3 eV": 17, "5 eV": 7.6}, "plasmonic_quality_−ε1/ε2_at_633_nm": 0.14, "colour_CIELAB": {"L*": 80, "a*": 1, "b*": 1, "C*": 1}, "sunlight_absorbed_by_an_opaque_piece_percent": 39, "daylight_through_a_10_nm_film_percent": 20, "width_of_hyperbolic_range_eV": 0.0, "absorption_of_a_small_sphere_in_water_um2_per_um3": {"400 to 700 nm": 14, "700 to 1350 nm": 5.0}, "mean_interband_ε2_from_800_to_2500_nm": 34}, "ground_state": {"method": "r²SCAN", "program": "dft", "energy_above_hull_meV_per_atom": 27, "magnetic_order": "none"}, "notes_on_the_results": {"notes": ["The free electrons' plasma energy is 4.98 eV (5.1 across c and 4.6 along c). The mean ε₁ first rises through zero at 1.35 eV, but with an ε₂ of 25 that is too damped to count as a plasmon. The lowest zero that is sharp, or has little loss, is the plasmon at 13.72 eV.", "The mean ε₂ of the transitions between bands is already over 1 at 0.3 eV, the lowest energy that is looked at, so no onset is given. A clear window, in which it stays under 1 just above the plasmon, is looked for only where the plasmon lies under 5 eV.", "At 633 nm, depending on the polarisation, it reflects 61% across c and 53% along c, a contrast of 8 points.", "The absorption of a small sphere of it in water has no strong, clear peak between 0.5 and 5 eV, but rises to 66 μm² per μm³ by 5 eV. The sphere's plasmon needs ε₁ near −3.5 and a small ε₂.", "From 1.28 eV to 1.57 eV, ε₁ is negative for one polarisation and positive for another. But to count as hyperbolic it has to be larger in size than ε₂ in both, and no such range is 0.05 eV wide. Within that stretch it comes nearest at 1.40 eV, where ε is 6.1 + 30i across c and −6.1 + 20i along c."]}, "run_times": {"this_property": ["r²SCAN single point with independent-particle optics (10 atoms, 324 k-points, 162-point k-mesh for the optics, 130 bands, k·p interpolation between the k-points): 97 s on 4 vCPUs (AMD EPYC)."]}}